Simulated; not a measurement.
{"formula": "SrLa2Mn6Ge6", "space_group": "I4/mmm", "property": "orbital make-up of the electronic states", "method": {"name": "r²SCAN, with Löwdin's projections of the states", "program": "our DFT code", "known_error": "In our tests on 61 crystals, our DFT code and VASP agreed within 0.05 eV on a centre and 1 point on a share nine times in ten, but another choice of orbitals often changes a share by 10 to 60% of itself, and typically moves a centre by 0.1 eV, or by 0.3 for an early metal's d and 0.7 for a metal's p."}, "notes": ["Our DFT code projects the states on free atoms' orbitals, made orthogonal by Löwdin's method, and our own script averages over energy, so counts and shares are approximate.", "A shell's centre is the mean energy of the middle 80% of its filled states, over all its element's atoms, and its marks are the means around their 10% and 90% points. Its count includes its share of the bonds, so a formally empty shell has one too.", "Energies are from the Fermi level, and states are counted down to −12 eV, or −17 for La 5d, Ge 4s and Ge 4p. A shell may have gaps between its marks, so its centre is a mean and needn't be a level. Weight in a distant band can pull a mark far out, and the centre too.", "Densities of states are of both spins, and are converged to about 5%, except beside narrow peaks and in dips. Those at the Fermi level are averaged over about 0.1 eV, so beside a steep edge they take in its tail.", "The rest of the states lies in shells that aren't named, such as most elements' outer s, or in no orbital, as between the atoms. Most metals' empty p shells aren't projected on, so their neighbours' counts and shares take in part of that weight.", "The empty d shell of Sr is projected on for the shares, and not for the counts.", "The d shells of Sr and La are wide enough to take in part of the neighbours' states, so their weight in the filled states and at the Fermi level can be too high.", "The f shell of La is empty in the free atom, so its count is mixed in from other states, and its weight in the filled states and at the Fermi level depends much on the projection.", "The remaining notes are on the crystal's structure and ground state.", "r²SCAN can give a metal moments that are too large, or that the real one lacks, and can choose the wrong order.", "r²SCAN's large moments on Mn made several metals' volumes over 5% too large in our tests."], "values": {"filled_shells": {"La 5d": {"electrons_per_atom": 2.2, "centre_eV": -2.79, "lower_mark_eV": -8.0, "upper_mark_eV": -0.6}, "La 4f": {"electrons_per_atom": 0.2, "centre_eV": -1.89, "lower_mark_eV": -5.2, "upper_mark_eV": -0.3}, "Mn 3d": {"electrons_per_atom": 5.6, "centre_eV": -3.26, "lower_mark_eV": -4.4, "upper_mark_eV": -1.3}, "Ge 4s": {"electrons_per_atom": 1.5, "centre_eV": -9.0, "lower_mark_eV": -10.3, "upper_mark_eV": -4.8}, "Ge 4p": {"electrons_per_atom": 3.4, "centre_eV": -2.91, "lower_mark_eV": -5.3, "upper_mark_eV": -1.0}}, "states_at_the_fermi_level_per_eV_per_atom": 0.44, "mean_states_per_eV_per_atom_in_ranges_from_the_fermi_level": {"−1.5 to 0 eV": 0.44, "−0.3 to 0 eV": 0.36, "0 to 0.3 eV": 0.43, "0 to 1.5 eV": 0.74}, "shares_at_the_fermi_level_percent": {"Mn 3d": 46, "Ge 4p": 21, "La 5d": 15, "Sr 4d": 3, "La 4f": 3, "Ge 4s": 3, "the rest": 9}, "states_at_the_fermi_level_per_eV_per_atom_of_its_element": {"Sr 4d": 0.22, "La 5d": 0.51, "La 4f": 0.096, "Mn 3d": 0.5, "Ge 4s": 0.028, "Ge 4p": 0.23}}, "structure": {"cell": {"a": 4.264, "c": 32.855}, "sites": [["Sr", "2a", 0, 0, 0], ["La", "4e", 0, 0, 0.3329], ["Mn", "4d", 0, 0.5, 0.25], ["Mn", "8g", 0, 0.5, 0.0857], ["Ge", "4e", 0, 0, 0.1286], ["Ge", "4e", 0, 0, 0.2073], ["Ge", "4e", 0, 0, 0.4574]], "relaxed_in": "r²SCAN", "starting_structure": "a calculated one, made by putting other elements into a structure from the Materials Project or the Crystallography Open Database and relaxing it with the learned potential PET-OMat"}, "ground_state": {"method": "r²SCAN", "program": "our DFT code", "energy_above_hull_meV_per_atom": 4, "magnetic_order": "antiferromagnetic"}, "notes_on_the_results": {"notes": ["Within 1.5 eV of the Fermi level the density of states, per eV and atom and averaged over about 0.1 eV, is highest (1.35) at the upper end of that range. Within 1.5 eV of the Fermi level it is lowest (0.33) at −0.35 eV."]}, "run_times": {"this_property": ["Our DFT code, r²SCAN single point with density of states, 2 runs (30 atoms, 192 k-points, 768-point k-mesh for the density of states, spin-polarised): 3.2 to 3.4 min each on 16 vCPUs (AMD EPYC).", "Of these, the runs added for the analysis of the shells (methods run: r²SCAN) used 54 vCPU-minutes.", "Of these, the runs added for the analysis of the Fermi level (methods run: r²SCAN) used 52 vCPU-minutes.", "A calculation may also rest on runs that weren't added for it."]}}